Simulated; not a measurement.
{"formula": "LaCrO3", "space_group": "Pm-3m", "property": "relaxed structure and formation energy", "method": {"name": "r²SCAN+U (U = 1 eV on Cr)", "program": "dft", "known_error": "On oxides and halides with a U in our tests, it missed measured formation enthalpies by 0.03 eV per atom and volumes by 1% on average. Its competing phases and elements may have used one too. Put on one zero, their energies agreed within 0.13 meV per atom in nine of ten, but about one magnetic run in fifty ended in another state."}, "notes": ["The hull is built from a list of measured and predicted phases of these elements, in the same method. Most of those were relaxed by a learned potential and then loosely by DFT, which in a few left the potential's cell as it was.", "The energies of the metals with a U, and of O₂, F₂ and Cl₂, each have a shift that is fitted to measured formation enthalpies.", "The formation energy is relative to double hcp La, Cr's fitted energy and O₂'s fitted energy.", "A real form can lie above another if it is made at high pressure or temperature. DFT can also misrank two forms, as r²SCAN puts rutile above anatase, and hcp Co above bcc.", "Its gap is called direct or indirect in the zone of the magnetic cell, which is twice as large as the crystal's primitive cell and folds its bands.", "In our tests on oxides, the gap in r²SCAN with a U missed measured ones by 0.5 eV on average, and was about as often too wide as too narrow.", "r²SCAN+U can choose the wrong magnetic order, or give one to a crystal that really has none."], "caution": "Some of these results are doubtful; see the notes after them.", "structure": {"cell": {"a": 3.875}, "sites": [["La", "1a", 0, 0, 0], ["Cr", "1b", 0.5, 0.5, 0.5], ["O", "3c", 0, 0.5, 0.5]], "relaxed_in": "r²SCAN+U (U = 1 eV on Cr)", "before_relaxation": {"source": "a calculated one from the Materials Project", "space_group": "Pm-3m", "cell": {"a": 3.927}, "sites": [["La", "1a", 0, 0, 0], ["Cr", "1b", 0.5, 0.5, 0.5], ["O", "3c", 0, 0.5, 0.5]]}}, "values": {"formation_energy_eV_per_atom": -3.159, "energy_above_hull_meV_per_atom": 40, "band_gap_eV": 2.45, "gap_is_direct": false, "least_direct_gap_eV": 2.97, "density_g_per_cm3": 6.82, "volume_Å3_per_atom": 11.63, "magnetic_order": "antiferromagnetic", "kind_of_order_is_decided_in_this_method": true, "net_moment_μB_per_formula_unit": 0.0, "dimensions_of_bonding": 3, "is_polar": false, "nearest_neighbours_Å": {"Cr–O": 1.94, "La–O": 2.74}, "neighbours": {"La": "12 O at 2.74 Å [LaO₁₂ cuboctahedron]", "Cr": "6 O at 1.94 Å [CrO₆ octahedron]", "O": "2 Cr at 1.94 Å (180° apart) and 4 La at 2.74 Å"}, "shortest_distances_of_other_pairs_Å": {"La–Cr": 3.36, "La–La": 3.87, "Cr–Cr": 3.87}, "lowest_mixture_of_other_formulas": [{"formula": "Cr2O3", "space_group": "R-3c", "share_of_atoms": 0.5, "formation_energy_eV_per_atom": -2.375, "structure_is_from": "the Materials Project"}, {"formula": "La2O3", "space_group": "P-3m1", "share_of_atoms": 0.5, "formation_energy_eV_per_atom": -3.771, "structure_is_from": "the Materials Project"}], "energy_above_that_mixture_meV_per_atom": -86}, "measured": ["The measured melting point is 2773 K, in air, by thermal analysis (quoted by Povoden et al., Journal of Phase Equilibria and Diffusion, 2009).", "Measured on LaCrO3 (Pnma): band gap 3.21 eV (powder).", "Measured on LaCrO3 (perovskite, Pnma): density 6.74 g/cm³.", "Measured on LaCrO3 (Pnma): formation enthalpy -1536 kJ/mol (298.15 K, from solid-state cell emf measured at 875-1175 K).", "Measured on LaCrO3 (orthorhombic, Pnma): optical gap 3.4 eV (optical measurement).", "Measured: volume 11.86 Å³/atom (diffraction)."], "notes_on_the_results": {"notes": ["A learned potential took the relaxation's first steps, and DFT finished it. Its relaxation looked for no distortion of lower symmetry, except any that an order of spins or orbitals brings. A separate calculation of its harmonic phonons, in the same method, gave an imaginary mode. That may mean that the crystal would distort at 0 K, but in a metal or a magnet it can also be only an error of that calculation. These values are for the structure as given.", "Through its 12 O, La shares faces with 6 La and 8 Cr, and corners with 12 La. Through its 6 O, Cr shares faces with 8 La, and corners with 6 Cr (Cr–O–Cr 180°).", "The crystal lies 40 meV per atom above another structure of this formula, a measured one (COD 2104121) in space group Pnma. That structure has a formation energy of −3.199 eV per atom and 11.9 Å³ per atom, and is listed with 20 atoms in its primitive cell. On its own mesh of k-points, that structure's gap is 2.9 eV in r²SCAN+U (a full calculation may find another magnetic order, and a gap that differs by about 1 eV).", "The relaxed crystal is itself among the listed phases, one from the Materials Project, and the Materials Project or the COD lists a sample in its space group.", "Occupations of the d shells' natural orbitals, out of 1 for each spin, with U = 1 eV on Cr: Cr, majority 0.98 × 3, 0.30 × 2 and minority 0.24 × 2, 0.12 × 3."]}, "run_times": {"relaxation_and_ground_state": ["The learned potential PET-OMat, first guess at the structure, which DFT may not use (5 atoms): 8 s on 4 vCPUs (AMD EPYC).", "r²SCAN+U single point, 8 runs: from 5 s (5 atoms, 256 k-points, spin-polarised) to 9 s (10 atoms, 7×7×7 k-mesh, spin-polarised) on 4 vCPUs (AMD EPYC), summing to 53 s.", "r²SCAN+U relaxation, 2 runs (spin-polarised, 4 steps): 8 s (5 atoms, 256 k-points) and 10 s (10 atoms, 5×5×5 k-mesh) on 4 vCPUs (AMD EPYC).", "r²SCAN+U single point with band energies, 2 runs (10 atoms, 7×7×7 k-mesh, spin-polarised): 9 s (bands at 33 k-points) and 10 s (bands at 6 k-points) on 4 vCPUs (AMD EPYC).", "Together these used 6.5 vCPU-minutes."]}}